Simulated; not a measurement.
{"formula": "YPSe", "space_group": "Pnma", "property": "orbital make-up of the electronic states", "method": {"name": "r²SCAN, with Löwdin's projections of the states", "program": "our DFT code", "known_error": "In our tests on 61 crystals, our DFT code and VASP agreed within 0.05 eV on a centre and 1 point on a share nine times in ten, but another choice of orbitals often changes a share by 10 to 60% of itself, and typically moves a centre by 0.1 eV, or by 0.3 for an early metal's d and 0.7 for a metal's p."}, "notes": ["Our DFT code projects the states on free atoms' orbitals, made orthogonal by Löwdin's method, and our own script averages over energy, so counts and shares are approximate.", "A shell's centre is the mean energy of the middle 80% of its filled states, over all its element's atoms, and its marks are the means around their 10% and 90% points. Its count includes its share of the bonds, so a formally empty shell has one too.", "Energies are from the valence-band top, and states are counted down to −17 eV. A shell may have gaps between its marks, so its centre is a mean and needn't be a level. Weight in a distant band can pull a mark far out, and the centre too.", "The shares of the highest filled and the lowest empty state are means over any states that are degenerate with them. Those within 0.3 eV can differ, since a flatter band nearby can outweigh that state.", "The rest of the states lies in shells that aren't named, such as most elements' outer s, or in no orbital, as between the atoms. Most metals' empty p shells aren't projected on, so their neighbours' counts and shares take in part of that weight.", "The d shell of Y is wide enough to take in part of the neighbours' states, so its weight in the filled states can be too high.", "These states are calculated without spin–orbit coupling, which would split Se 4p."], "caution": "The crystal's structure or ground state is in some doubt; see the notes after the results.", "structure": {"cell": {"a": 5.524, "b": 5.467, "c": 17.249}, "sites": [["Y", "4c", 0.0117, 0.25, 0.1417], ["Y", "4c", 0.4856, 0.25, 0.8685], ["P", "8d", 0.1988, 0.5426, 0.9969], ["Se", "4c", 0.0087, 0.25, 0.3164], ["Se", "4c", 0.487, 0.25, 0.6893]], "relaxed_in": "r²SCAN", "starting_structure": "a calculated one from the Alexandria database"}, "values": {"filled_shells": {"Y 4d": {"electrons_per_atom": 1.9, "centre_eV": null, "lower_mark_eV": null, "upper_mark_eV": -0.8}, "P 3p": {"electrons_per_atom": 3.5, "centre_eV": null, "lower_mark_eV": null, "upper_mark_eV": -0.9}, "Se 4p": {"electrons_per_atom": 4.6, "centre_eV": -2.49, "lower_mark_eV": -4.2, "upper_mark_eV": -1.0}}, "shares_within_0.3_eV_of_the_valence_band_top_percent": {"P 3p": 44, "Y 4d": 27, "Se 4p": 25, "the rest": 3}, "shares_within_0.3_eV_of_the_conduction_band_bottom_percent": {"P 3p": 55, "Y 4d": 20, "Se 4p": 5, "the rest": 19}, "shares_of_the_highest_filled_state_percent": {"P 3p": 45, "Y 4d": 33, "Se 4p": 20, "the rest": 1}, "shares_of_the_lowest_empty_state_percent": {"P 3p": 56, "Y 4d": 19, "Se 4p": 5, "the rest": 20}}, "ground_state": {"method": "r²SCAN", "program": "our DFT code", "energy_above_hull_meV_per_atom": 0, "magnetic_order": "none"}, "notes_on_the_results": {"notes": ["Part of Y 4d lies far down, among the s bands, which pull its lower mark down to −11.0 eV, and can pull its centre too, which comes out at −3.30 eV, so neither is given as a value.", "Part of P 3p lies far down, among the s bands, which pull its lower mark down to −8.3 eV, and can pull its centre too, which comes out at −3.49 eV, so neither is given as a value.", "The remaining notes are on the crystal's structure and ground state.", "Learned potentials relaxed some other structures of this formula and put them higher, and DFT didn't calculate them, so one may still be lower.", "At its size, the gap in r²SCAN is typically 20 to 40% too narrow, by our tests, and can be under half the real one."]}, "run_times": {"this_property": ["Our DFT code, r²SCAN single point with density of states (24 atoms, 108 k-points, 400-point k-mesh for the density of states): 74 s on 16 vCPUs (AMD EPYC)."]}}